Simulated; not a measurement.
{"formula": "Ti5Sn2P2", "space_group": "Cmce", "property": "optical response and colour of a metal", "method": {"name": "r²SCAN", "program": "dft", "known_error": "In our tests on 21 metals, its reflectance near 633 nm missed the measured one by 4 percentage points in the median, but by 19 to 28 in copper, TiN and AuAl₂, and in an earlier test by 38 in VN."}, "notes": ["The spectrum is that of independent particles, without local fields or spin–orbit coupling. The free electrons' damping isn't calculated, but taken as 0.1 eV. The transitions between bands are smeared by 0.1 eV, and their lifetimes, which would smooth peaks and dips, are left out.", "A reflectance is a flat surface's at normal incidence, and the colour is that of its mirror reflection in daylight. They and ε are means over polarisations. The film is free-standing and has that mean ε, and the sunlight is AM1.5G. The sphere is far smaller than the wavelength, and a value for a range is a mean over photon energy.", "The lowest plasmon is taken as the first energy at which ε₁ rises through zero with an ε₂ under 2, or under 5 if that zero is sharp. The strongest peak of energy loss can lie far higher. Over 8 eV ε₁ often grazes zero, so the plasmon can be many eV wide, and another zero could have counted. Its energy hasn't been tested against measurement.", "The remaining notes are on the crystal's structure and ground state.", "r²SCAN puts grey tin, the reference for Sn, about 0.1 eV per atom too far below white tin, the metal (against the real difference in Mehl et al., arXiv:2010.07168). So a metal's formation energy can be about 0.1 eV too high for each Sn atom, as our fit to measured intermetallics also finds, with a wide scatter. That changes its energy above the hull only where elemental Sn is a competing phase."], "structure": {"cell": {"a": 13.455, "b": 6.829, "c": 6.703}, "sites": [["Ti", "4a", 0, 0, 0], ["Ti", "16g", 0.1116, 0.159, 0.3355], ["Sn", "8d", 0.2152, 0, 0], ["P", "8f", 0, 0.1346, 0.6335]], "relaxed_in": "r²SCAN", "starting_structure": "a calculated one from the Alexandria database"}, "values": {"unscreened_plasma_energy_of_free_electrons_eV": 1.94, "polarisation_of_plasmon_and_onset": "none, as they are those of the mean ε", "lowest_plasmon_eV": 18.01, "interband_onset_eV": null, "reflectance_percent": {"450 nm": 45, "550 nm": 48, "633 nm": 51, "650 nm": 52}, "permittivity_at_633_nm": {"ε1": 0.67, "ε2": 18}, "interband_ε2": {"0.5 eV": 60, "0.75 eV": 53, "1 eV": 47, "1.25 eV": 33, "1.5 eV": 25, "2 eV": 17, "3 eV": 14, "5 eV": 12}, "colour_CIELAB": {"L*": 75, "a*": 1, "b*": 3, "C*": 3}, "sunlight_absorbed_by_an_opaque_piece_percent": 45, "daylight_through_a_10_nm_film_percent": 27, "width_of_hyperbolic_range_eV": 0.0, "absorption_of_a_small_sphere_in_water_um2_per_um3": {"400 to 700 nm": 15, "700 to 1350 nm": 5.0}, "mean_interband_ε2_from_800_to_2500_nm": 43}, "ground_state": {"method": "r²SCAN", "program": "dft", "energy_above_hull_meV_per_atom": 55, "magnetic_order": "none"}, "notes_on_the_results": {"notes": ["The free electrons' plasma energy is 1.94 eV (1.9 along a, 1.9 along b and 2.0 along c). The mean ε₁ first rises through zero at 0.18 eV, but with an ε₂ of 116 that is too damped to count as a plasmon. The lowest zero that is sharp, or has little loss, is the plasmon at 18.01 eV.", "The mean ε₂ of the transitions between bands is already over 1 at 0.3 eV, the lowest energy that is looked at, so no onset is given. A clear window, in which it stays under 1 just above the plasmon, is looked for only where the plasmon lies under 5 eV.", "At 633 nm, by axis, ε is 1.7 + 16i along a, 1.6 + 19i along b and −1.3 + 19i along c. Depending on the polarisation, it reflects 49% along a, 52% along b and 54% along c, a contrast of 5 points.", "The absorption of a small sphere of it in water has no strong, clear peak between 0.5 and 5 eV, but rises to 40 μm² per μm³ by 5 eV. The sphere's plasmon needs ε₁ near −3.5 and a small ε₂.", "From 1.36 eV to 2.06 eV, ε₁ is negative for one polarisation and positive for another, and that is the widest of several such stretches. But to count as hyperbolic it has to be larger in size than ε₂ in both, and no such range is 0.05 eV wide. Within that stretch it comes nearest at 1.58 eV, where ε is 2.1 + 20i along a, −0.06 + 23i along b and −2.7 + 26i along c."]}, "run_times": {"this_property": ["r²SCAN single point with independent-particle optics (18 atoms, 200 k-points, 100-point k-mesh for the optics, 241 bands, k·p interpolation between the k-points): 44 s on 16 vCPUs (AMD EPYC)."]}}